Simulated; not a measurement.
{"formula": "Ni4GeSi3", "space_group": "P2_1/m", "property": "phonon-limited electrical resistivity", "method": {"name": "Harmonic phonons and their coupling to the electrons by linear response in PBEsol, without spin–orbit coupling, and then the Boltzmann equation, whose result our own script scales to the converged plasma energy", "program": "dft", "known_error": "In our tests on 16 compounds, which were without spin–orbit coupling, it gave 0.45 to 1.6 times the measured resistivities, and typically 0.75 times."}, "notes": ["The resistivity is the ordered model's. Scattering by disorder is left out, and can far outweigh the phonons', so the disordered alloy's may be many times higher.", "The mesh of phonons stands for a supercell 11 Å wide. The electrons' smearing of 0.4 eV, with which the phonons were calculated, can hide a weak charge-density wave. For the sums over the Fermi surface, the phonons and their coupling were interpolated onto a much denser mesh.", "The resistivity that is given without an axis is the inverse of the conductivity's mean over directions, the mean free path is a mean too, and the plasma energy a root mean square.", "In our tests on 19 superconductors, which were without spin–orbit coupling, λ in PBEsol missed the value inferred from experiment by a factor of 1.4 on average.", "It's in PBEsol since the DFT code's linear response in r²SCAN could have outlasted the time that we give a run."], "values": {"resistivity_300K_microohm_cm": 9.9, "principal_resistivity_300K_microohm_cm": [9.4, 9.5, 11], "directions_of_principal_resistivity": ["at 7° to a", "along b", "at 8° to c"], "resistivity_rise_300K_percent_per_K": 0.38, "resistivity_77K_microohm_cm": 1.2, "resistivity_of_8nm_wire_along_best_of_three_axes_300K_microohm_cm": 18, "current_weighted_mean_free_path_300K_nm": 14, "drude_lifetime_300K_fs": 19, "electronic_thermal_conductivity_by_wiedemann_franz_300K_W_per_m_K": 74, "plasma_energy_eV": 5.2, "principal_plasma_energy_eV": [4.6, 5.4, 5.5], "directions_of_principal_plasma_energy": ["at 3° to c", "along b", "at 3° to a"], "root_mean_square_fermi_speed_1e6_m_per_s": 0.69, "states_of_both_spins_at_fermi_level_per_eV_per_atom": 0.26, "electron_phonon_coupling_lambda": 0.21, "transport_electron_phonon_coupling": 0.25, "phonon_energy_below_which_half_of_the_transport_coupling_lies_meV": 21, "phonon_energy_below_which_half_of_the_resistivity_at_77K_lies_meV": 17}, "structure": {"cell": {"a": 5.175, "b": 3.358, "c": 11.275, "beta": 90.07}, "sites": [["Ni", "2e", 0.0057, 0.25, 0.0925], ["Ni", "2e", 0.0125, 0.25, 0.592], ["Ni", "2e", 0.4964, 0.25, 0.6533], ["Ni", "2e", 0.5126, 0.25, 0.1521], ["Ge", "2e", 0.1838, 0.25, 0.2921], ["Si", "2e", 0.183, 0.25, 0.7939], ["Si", "2e", 0.6801, 0.25, 0.9586], ["Si", "2e", 0.6818, 0.25, 0.4604]], "relaxed_in": "r²SCAN", "starting_structure": "an ordered model of a disordered alloy, made by putting other elements into a structure from the Materials Project or the Crystallography Open Database and relaxing it with the learned potential PET-OMat"}, "ground_state": {"method": "r²SCAN", "program": "dft", "energy_above_hull_meV_per_atom": 23, "magnetic_order": "none"}, "notes_on_the_results": {"notes": ["The values aren't for the structure given, but for the one to which it relaxes again in PBEsol, where its volume is 1.0% smaller.", "In μΩ cm, the resistivity is 1207 times the transport coupling, λ_tr, over the square of the plasma energy in eV, times 0.93 for how fully 300 K excites the phonons, and times 0.95 for the rest: the current favours the states that scatter least, and the bands change within kT of the Fermi level. The rise with temperature and the value at 77 K are by Ziman's formula, which at 77 K lay 10 to 80% above the full Boltzmann equation in our tests.", "The wire is a square one along a, the best of three directions at right angles, whose walls scatter every electron diffusely. Wires in other directions may differ: in our two tests on cubic metals, they gave up to 7% more in NiAl, and about twice as much in ReO₃.", "The mean free path isn't scaled to the converged plasma energy, and its convergence with the mesh for the Fermi surface wasn't checked. With an eighth of the points on the mesh for the Fermi surface, the resistivity comes out 4% lower, and changes by up to 5% along single directions, and the wire's differs by 1%. That is usually mostly the coarser mesh's own error, and no error bar. The full mesh's density of states is within 3% of the converged one. The phonons' own mesh wasn't refined. At q = (0, 0, 0.5), q = (0, 0.5, 0.5), q = (0.5, 0, −0.5) and q = (0.5, 0.5, −0.5) in the reciprocal axes of the cell that is given, where a distortion would double the primitive cell, the phonons are merely interpolated, so an instability there could be missed."]}, "run_times": {"this_property": ["PBEsol single point (16 atoms, 48 k-points): 7 s on 4 vCPUs (AMD EPYC).", "PBEsol single point (16 atoms, 462 k-points): 15 s on 16 vCPUs (AMD EPYC).", "PBEsol relaxation (16 atoms, 192 k-points, 6 steps): 14 s on 16 vCPUs (AMD EPYC).", "PBEsol DFPT electron–phonon coupling with its ground state, Boltzmann resistivity and Eliashberg equations (16 atoms, 216 k-points, 8-point q-mesh, 4,096-point fine k- and q-mesh): 3.8 h on 60 vCPUs (Intel Xeon).", "Together these used 228 vCPU-hours."]}}